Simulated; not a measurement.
{"material": "amorphous Sb₃₇Ge₃₁Te₂₇Se₅", "nominal_atomic_percent": {"Ge": 31.0, "Sb": 37.0, "Se": 5.0, "Te": 27.0}, "how_its_cells_were_made": "A learned potential (a NEP) cooled 6 melts of about 100 atoms (starting temperature 1200 K) at 0.7 K/ps, under 0.3 GPa, and another, PET-MAD, annealed them. VASP, in r²SCAN+rVV10 without spin, then relaxed each glass's atoms and volume at 0 K. The melts were cooled under a load, which was chosen to bring six trial glasses near their measured densities. So fast a quench leaves more disorder than a real glass has, and the composition may really crystallise or unmix.", "cell": "Number 1 of 6. One cell's values scatter about the glass's.", "atoms_in_the_cell": {"Ge": 30, "Sb": 36, "Se": 5, "Te": 26}, "structure": {"method": "A learned potential's quench, last relaxed in r²SCAN+rVV10 by our DFT code.", "cubic_cell_side_angstrom": 14.307, "positions_angstrom": {"Ge": [[12.08, 8.44, 10.9], [2.71, 11.65, 6.0], [6.71, 8.5, 5.72], [11.63, 11.74, 3.18], [2.18, 2.09, 0.06], [0.61, 3.63, 5.78], [3.03, 9.49, 13.92], [4.28, 9.95, 11.82], [4.31, 2.12, 6.01], [12.87, 3.68, 13.7], [0.31, 2.05, 1.8], [6.94, 10.12, 12.08], [0.94, 12.34, 4.48], [7.39, 11.04, 2.15], [4.51, 1.26, 3.61], [3.12, 12.17, 8.36], [9.92, 12.59, 13.03], [6.47, 10.87, 6.48], [3.17, 11.06, 1.52], [13.0, 0.53, 12.64], [8.05, 12.99, 3.63], [5.09, 10.72, 2.99], [2.63, 9.17, 5.69], [4.03, 5.34, 13.53], [2.34, 9.22, 10.33], [1.08, 7.27, 4.87], [7.96, 12.92, 9.62], [10.41, 7.5, 7.88], [14.27, 3.99, 3.38], [10.22, 9.02, 12.57]], "Sb": [[5.82, 0.83, 7.93], [1.32, 4.42, 10.41], [2.01, 5.63, 6.86], [3.16, 13.64, 0.89], [12.6, 3.82, 7.2], [6.67, 2.93, 9.71], [0.4, 7.5, 11.35], [10.3, 3.24, 2.31], [1.81, 1.33, 6.44], [5.92, 3.6, 0.3], [3.35, 0.33, 9.4], [1.16, 6.15, 2.31], [8.08, 5.96, 10.97], [7.87, 3.2, 3.87], [8.66, 8.71, 2.05], [12.32, 0.9, 0.93], [1.66, 12.71, 12.9], [1.27, 4.41, 13.33], [7.91, 7.8, 13.17], [9.21, 1.16, 6.39], [5.89, 14.21, 13.42], [9.39, 5.6, 0.9], [5.37, 10.77, 8.89], [9.29, 3.3, 8.27], [6.45, 6.33, 7.37], [4.98, 12.49, 4.96], [1.83, 0.3, 3.33], [8.98, 11.6, 5.84], [11.85, 5.06, 3.86], [9.29, 8.86, 4.89], [12.75, 7.17, 1.96], [6.88, 0.98, 2.25], [4.07, 4.38, 9.29], [4.26, 12.72, 11.54], [13.97, 9.69, 7.26], [14.04, 2.26, 9.24]], "Se": [[1.04, 0.82, 12.11], [9.31, 10.99, 11.15], [7.04, 11.57, 14.11], [1.23, 11.26, 9.6], [10.23, 13.76, 2.95]], "Te": [[3.57, 3.37, 2.15], [4.62, 2.23, 12.21], [1.1, 10.23, 2.92], [8.21, 0.28, 11.66], [8.95, 5.38, 6.32], [10.86, 10.06, 0.59], [4.45, 7.53, 0.6], [14.06, 6.93, 8.39], [3.8, 8.38, 8.13], [8.04, 8.38, 8.94], [12.95, 12.33, 5.66], [11.58, 10.11, 8.79], [8.64, 3.88, 13.06], [13.49, 12.67, 1.41], [11.99, 2.63, 11.33], [12.01, 6.19, 13.66], [4.73, 6.38, 11.18], [11.83, 1.7, 5.48], [10.22, 14.04, 8.68], [10.98, 6.06, 10.23], [6.89, 5.57, 2.55], [4.67, 8.32, 4.02], [4.63, 4.69, 5.43], [12.9, 8.22, 5.06], [0.45, 9.17, 13.72], [12.2, 12.71, 11.47]]}}, "density": {"method": "The volume that VASP's r²SCAN+rVV10 gave after the learned potential's quench.", "known_error": "It was about 4% under the measured density in 32 chalcogenide glasses and films.", "g_per_cm3": 5.83}, "thermal_conductivity": {"method": "Calculated by the harmonic theory of Allen and Feldman, in r²SCAN+rVV10 without spin, by our plane-wave PAW DFT code. That relaxed the cell's atoms again at its volume, to 0.003 eV/Å, and found its force constants by perturbation theory, at 300 eV and Γ. They were interpolated to 4×4×4 wavevectors. The long-ranged forces of the Born charges are left out in this cell, where the filled and empty levels at that k-point, which may be a defect's, lie within 0.5 eV, and the levels there are smeared by 0.05 eV. A mode's diffusivity sums its couplings to the others by the heat flux, and we gave that sum's delta function a Gaussian's standard deviation of 0.34 meV, which is four spacings of the lower half of the modes. The modes have Bose–Einstein statistics, and the structure is frozen at every temperature. Anharmonicity, the long free paths of sound waves, any electrons' heat and a film's interfaces are left out.", "known_error": "It usually reads low, and it failed its check on changes. For about 35 chalcogenide glasses and films at room temperature, it gave a median of about 0.75 of the measured value, and 0.6 to 1.15 for eight in ten. Most bulk selenides read about 0.7, as did Ge₂Sb₂Te₅, the best-measured film, while one laboratory's films and two Te-rich glasses mostly read high. It followed the changes among bulk Ge–Ga–Se glasses, but among like tellurides it did worse than assuming none. Other temperatures are unchecked, and many such glasses soften or crystallise below 600 K.", "at_300_k_w_per_m_k": 0.178, "along_x_y_and_z_at_300_k_w_per_m_k": [0.169, 0.172, 0.192], "by_temperature_w_per_m_k": {"100 K": 0.165, "150 K": 0.173, "200 K": 0.176, "250 K": 0.177, "300 K": 0.178, "400 K": 0.178, "500 K": 0.179, "600 K": 0.179}}, "run_times": ["r²SCAN+rVV10 relaxation, perturbation theory and Allen–Feldman sums in our DFT code (97 atoms): 1,046 s on 16 vCPUs (AMD EPYC)."]}